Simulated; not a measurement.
{"title": "an adsorbed RuCl₂ taking Cl from the terrace, and leaving as RuCl₃, on RuAl(110) with 6 Cl on the cell's terrace", "sort": "a metal adatom's uptake of a ligand, and its desorption", "process": "chemical etching, by neutral molecules or atoms in a vacuum, with no ions, light or solvent", "equation": "*RuCl₂ + *Cl → RuCl₃(g)", "notation": "A star marks an atom or group that is bound to the metal, and (g) one molecule in the gas. The adatom is written with every ligand that touches it, whether or not that also touches the terrace.", "surface": "RuAl(110), with one Ru adatom as *RuCl₂, and 6 further Cl on the terrace in each cell (6.0 per nm²). A learned potential relaxed 240 arrangements, and DFT 3 of the lowest that have just those ligands on the adatom, a further Cl near it and a whole terrace. The lowest that kept those ligands and the terrace in DFT began the search for paths. But the energies count from a form that r²SCAN+rVV10 puts about 0.23 eV lower. It came from a later check, which compared the minima that DFT had already met with any new ones that a learned potential proposed and DFT relaxed, with the further Cl at any distance. Another may be lower still.", "series": [{"series": "A metal's adatom takes a ligand from the terrace and desorbs (the element that it takes: Cl; the atoms of that element that it already has: 2; its other ligands, which are O atoms: 0; the atoms of that element on the cell's terrace: 6)", "what_changes": "the metal and its face", "here": "Ru on RuAl(110)"}, {"series": "A metal's adatom takes a ligand from the terrace and desorbs (the metal and its face: Ru on RuAl(110); the element that it takes: Cl; its other ligands, which are O atoms: 0; the atoms of that element on the cell's terrace: 6)", "what_changes": "the atoms of that element that it already has", "here": 2}, {"series": "A metal's adatom takes a ligand from the terrace and desorbs (the metal and its face: Ru on RuAl(110); the element that it takes: Cl; the atoms of that element that it already has: 2; its other ligands, which are O atoms: 0)", "what_changes": "the atoms of that element on the cell's terrace", "here": 6}], "method": {"slab": "The slab was cut from the bulk crystal, with 4 atomic layers. The lowest 2 are held at the bulk's places. For this record DFT relaxed all but the 32 held atoms of the slab's 73 (Al₃₂Ru₃₃Cl₈), in a periodic cell of 11.91 by 10.31 Å at 125° (1.00 nm²) that is 22.5 Å high.", "dft": "Plane-wave PAW DFT, with a cutoff of 510 eV (around which the plane waves fade out), a 3×3 mesh of k-points centred on Γ, Gaussian smearing of 0.2 eV and a dipole correction. Each gas is one molecule in a box, at the same cutoff. Structures were converged on r²SCAN+rVV10's own forces, to 0.03 eV/Å unless a doubt says otherwise, by our optimiser, in which a learned potential only chooses the next point. Each energy is then a single point with a search for lower electronic states, magnetic ones included. The values in rev-vdW-DF2 and RPBE are such single points on r²SCAN+rVV10's structures, and not those methods' own minima or saddles. RPBE has no dispersion term, so can put a state that dispersion binds, as it does a large adsorbed molecule, far too high.", "search": "Paths were searched with the potential PET-MAD (PET-MAD-S 1.6, learned from r²SCAN without spin), with D3(BJ) added. From 8 choices of reacting atoms it relaxed 285 poses with the bonds half made, tried to climb from 10 of them to saddles, and drove the bonds from 30 other starts, and found 33 paths, repeats included. The choices were of these sorts: with Cl pulled along the terrace; with Cl pulled off the terrace. 3 of the lowest paths were then tried in DFT. A path, or another reaction altogether, may exist. Beside those counts, a second search from 26 new starts, with another learned potential, offered DFT two further paths.", "zero_point_terms": "They are harmonic, from the vibrations of 9 atoms at and around the reacting bonds, with all the others held.", "warnings": "The optimiser's points go through the program's interface for dynamics, which can warn of a trajectory's energy whenever the search jumps to an unrelated structure. A real change of electronic state at a given structure shows against its single point, and is then listed as a doubt."}, "known_errors": ["This sort of step hasn't been checked against measurements. In a related check of 14 measured bonds of H, O, Cl and I atoms to metals, r²SCAN+rVV10 overbound by a mean 12% (28% in the four with a halogen), where RPBE erred by 5%.", "In 25 such steps whose site and path were searched again, from other seeds and harder, the barrier moved by a mean 0.09 eV (16%). It fell by 0.1 to 0.2 eV in four, and rose by 0.1 to 0.5 eV in six. ", "Energies are electronic ones, extrapolated to no smearing, with no zero-point, thermal or entropy terms and no spin–orbit coupling. They hold for this slab and coverage, and the slab's size wasn't varied for this case.", "The adatom stands for one that a step edge, an ion or earlier etching has supplied, and the cost of making it isn't included. Real metals often etch through a thicker reacted layer, or as dimers and trimers, which weren't calculated."], "doubts": ["The leaving molecule has an open shell, for which semilocal DFT without spin–orbit coupling is less sure. That bears only on the energies to the gas.", "Some of these results are doubtful; see the notes after them."], "reacting_bonds": {"mechanism_searched": "The adatom binds one more Cl, which may also stay bound to the terrace. The path ends at the adsorbed RuCl₃, if that has a minimum, and the desorption is then given only as an energy.", "bonds_to_form": ["Ru65–Cl70"], "bonds_free_to_break_or_stay": ["Ru56–Cl70", "Ru54–Cl70"]}, "outcome": "No path for this step was found, so the barrier is unknown. The search ended thus: “The search hadn't ended after 540 DFT calculations.” The product is the lowest that a separate search with the potential found, relaxed by DFT.", "values": [{"quantity": "barrier", "definition": "No path was found.", "eV": null}, {"quantity": "reaction energy", "definition": "The energy of the products apart less that of the surface before the step. It's negative where the step releases energy. The surface after is the lowest of 6 relaxed forms.", "eV": {"r²SCAN+rVV10": 4.85, "rev-vdW-DF2": 4.47, "RPBE": 2.37}, "agreement": "The slab's 2 methods with dispersion agree on the sign, and span 0.38 eV, or 8% of r²SCAN+rVV10's value. RPBE, without dispersion, has the same sign as r²SCAN+rVV10.", "zero_point_term_to_add_eV": {"r²SCAN+rVV10": -0.05}}, {"quantity": "reaction energy to the lowest adsorbed product found", "definition": "The energy of the lowest adsorbed product found, less that of the surface before the step. It came from a later check, which compared the minima that DFT had already met with any new ones that a learned potential proposed and DFT relaxed. No path to it is given. In it the adatom is on 2 terrace atoms, and has Cl at 2.33 Å (on 1 terrace atom), Cl at 2.33 Å (on 1 terrace atom) and Cl at 2.40 Å (on 1 terrace atom).", "eV": {"r²SCAN+rVV10": 0.3, "rev-vdW-DF2": -0.01, "RPBE": -0.01}, "agreement": "The slab's 2 methods with dispersion lie on both sides of zero, and span 0.31 eV, or 103% of r²SCAN+rVV10's value."}, {"quantity": "desorption energy from the lowest adsorbed product found", "definition": "The energy of the products apart less that of this adsorbed product. No barrier to it was searched for.", "eV": {"r²SCAN+rVV10": 4.55, "rev-vdW-DF2": 4.48, "RPBE": 2.38}, "agreement": "The slab's 2 methods with dispersion agree on the sign, and span 0.07 eV, or 2% of r²SCAN+rVV10's value. RPBE, without dispersion, has the same sign as r²SCAN+rVV10."}], "notes": ["In the surface after the step the other adsorbed Cl atoms are in the lowest arrangement that was relaxed for this record, so the energies to the gas include their rearranging.", "In rev-vdW-DF2 the atoms' moments differ much from r²SCAN+rVV10's in the surface before the step and the surface after the step.", "In RPBE the atoms' moments differ much from r²SCAN+rVV10's in the surface before the step and the surface after the step."], "states": {"about": "All of these are r²SCAN+rVV10's, unless a key names another method. An atom's number is its place in the cell, and a bonded neighbour is any atom within about 1.3 times the sum of the covalent radii, which at a saddle can be a mere contact. Energies count from the surface before the step, with any arriving gas far away. Atoms' moments are Hirshfeld's. Where a molecule has no bound empty level, its LUMO is a state of its box. A d band's centre is taken from 10 eV below the Fermi level to 5 eV above. The dipole is the whole cell's, and is positive where its positive end is on top.", "in_order": [{"state": "the surface before the step", "is": "a minimum", "energy_eV": 0.0, "lengths_Å": {"Ru65–Cl70": 5.5, "Ru56–Cl70": 2.46, "Ru54–Cl70": 2.54}, "bonded_neighbours_Å": {"Ru54": "Cl72 2.53, Cl70 2.54, Cl68 2.64, Al59 2.57, Al57 2.59, Al62 2.70, Al60 2.72, Al44 2.75, Al46 2.78, Ru52 2.94, Ru56 2.97, Ru38 3.15", "Ru56": "Cl70 2.46, Cl69 2.65, Al59 2.53, Al46 2.56, Al64 2.56, Al61 2.61, Al48 2.62, Al62 2.69, Ru40 2.96, Ru54 2.97, Ru33 3.04, Ru50 3.06", "Ru65": "Cl67 2.33, Cl66 2.33, Al63 2.40, Al61 2.65, Ru50 2.75, Ru55 2.75", "Cl70": "Al62 2.31, Ru56 2.46, Ru54 2.54"}, "bader_charges_e": {"Ru54": -0.9, "Ru56": -1.34, "Ru65": -0.1, "Cl70": -0.65}, "moments_muB": {"cell": 0.64, "Ru54": 0.04, "Ru56": -0.04, "Ru65": -1.77, "Cl70": 0.0}, "work_function_eV": 4.94, "d_band_centres_from_the_fermi_level_eV": {"Ru54": -1.51, "Ru56": -1.4, "Ru65": -1.43}, "cell's_moment_by_method_muB": {"r²SCAN+rVV10": 0.6, "rev-vdW-DF2": 1.7, "RPBE": 1.9}, "dipole_e_Å": -0.05}, {"state": "the surface after the step", "is": "a minimum", "bonded_neighbours_Å": {"Ru54": "Cl72 2.49, Cl71 2.50, Al62 2.59, Al57 2.60, Al59 2.63, Al60 2.65, Al46 2.68, Al44 2.68, Ru52 2.95, Ru56 2.98, Ru38 3.04, Ru39 3.11", "Ru56": "Cl71 2.46, Al61 2.52, Al64 2.53, Al62 2.54, Al46 2.57, Al48 2.61, Al59 2.71, Ru33 2.96, Ru54 2.98, Ru50 2.99, Ru40 3.00"}, "bader_charges_e": {"Ru54": -1.24, "Ru56": -1.6}, "moments_muB": {"cell": 0.61, "Ru54": -0.03, "Ru56": -0.39}, "work_function_eV": 4.93, "cell's_moment_by_method_muB": {"r²SCAN+rVV10": 0.6, "rev-vdW-DF2": 0.0, "RPBE": 0.0}, "dipole_e_Å": -0.05}, {"state": "the leaving gas", "is": "a molecule of RuCl₃", "lengths_Å": {"Ru65–Cl70": 2.21}, "bonded_neighbours_Å": {"Ru65": "Cl67 2.17, Cl66 2.21, Cl70 2.21", "Cl70": "Ru65 2.21"}, "bader_charges_e": {"Ru65": 1.16, "Cl70": -0.42}, "moments_muB": {"molecule": 3.0, "Ru65": 2.24, "Cl67": 0.26, "Cl66": 0.25, "Cl70": 0.25}, "homo_lumo_gap_eV": {"r²SCAN+rVV10": 1.28}}]}, "structures": {"about": "Positions in Å of the reacting groups and the atoms that hold them, with the vacuum along +z. The minima and saddles are r²SCAN+rVV10's. The slab is periodic in its plane, so two bonded atoms may be printed a cell apart.", "the surface before the step": "Ru50 0.04 8.38 12.39; Ru54 -0.03 -0.04 12.56; Ru55 0.04 4.25 12.39; Ru56 -3.02 8.35 12.34; Al61 -1.39 6.32 12.18; Al62 1.47 2.18 12.20; Al63 1.55 6.31 12.10; Ru65 0.34 6.32 14.19; Cl66 0.05 8.54 14.80; Cl67 0.05 4.09 14.80; Cl70 1.66 0.97 14.16", "the surface after the step": "Ru50 -5.95 0.09 12.31; Ru54 0.00 -0.05 12.45; Ru55 -0.01 4.23 12.43; Ru56 2.97 0.03 12.30; Al61 4.49 -1.99 12.23; Al62 1.46 2.07 12.21; Al63 -4.46 -2.13 12.21"}, "notes_on_the_results": {"doubts": ["In r²SCAN+rVV10 this slab is slightly lower with weak magnetic moments, which may be an artefact of the functional.", "The program warned of the electronic state or energy of the surface before the step (changed spin, unconfirmed state).", "The program warned of the electronic state or energy of the surface after the step (changed order)."]}, "run_times": ["search for an adatom's site with the learned potential PET-MAD and D3(BJ), 2 runs (73 atoms): 500 to 506 s each on 16 vCPUs (AMD EPYC).", "r²SCAN+rVV10 relaxation, with the learned potential PET-MAD choosing the steps, 17 runs (69 to 73 atoms): 95 to 3,725 s each on 16 vCPUs (AMD EPYC 9755, Intel Xeon, Intel Xeon 6975P-C).", "r²SCAN+rVV10 single point, with a search for lower electronic states, 17 runs (69 to 73 atoms): 964 to 2,742 s each on 16 vCPUs (AMD EPYC, AMD EPYC 9755, AMD EPYC 9R45, Intel Xeon, Intel Xeon 6975P-C, Intel Xeon Platinum 8488C).", "r²SCAN+rVV10 relaxations of a molecule in the DFT code, from several shapes and spins (4 atoms): 2,438 s on 8 vCPUs (AMD EPYC).", "starts for a second search with the learned potential PET-MAD and D3(BJ), 3 runs (73 atoms): 165 to 226 s each on 8 vCPUs (AMD EPYC).", "searches for saddles and their ends with a learned potential, and not DFT, 3 runs (73 atoms): 12 to 36 s each on one shared H100.", "single points on a second search's paths with the learned potential PET-MAD and D3(BJ), 3 runs (73 atoms): 47 to 59 s each on 4 vCPUs (AMD EPYC).", "search for the step's paths with the learned potential PET-MAD and D3(BJ), 3 runs (73 atoms): 766 to 1,968 s each on 16 vCPUs (AMD EPYC, Intel Xeon).", "r²SCAN+rVV10 search for saddles and their ends in the DFT code, with the learned potential PET-MAD choosing the steps, 2 runs (73 atoms): 48,382 to 50,157 s each on 16 vCPUs (Intel Xeon).", "search for the lowest product with the learned potential PET-MAD and D3(BJ) (73 atoms): 84 s on 16 vCPUs (Intel Xeon).", "relaxations with the learned potential PET-MAD and D3(BJ) (69 atoms): 386 s on 8 vCPUs (AMD EPYC).", "r²SCAN+rVV10 relaxation of a molecule in the DFT code, with the learned potential PET-MAD choosing the steps, 3 runs (4 atoms): 105 to 261 s each on 8 vCPUs (AMD EPYC, AMD EPYC 9755).", "r²SCAN+rVV10 single point of a molecule in the DFT code, with a search for lower electronic states, 2 runs (4 atoms): 43 to 47 s each on 8 vCPUs (AMD EPYC, AMD EPYC 9755).", "rev-vdW-DF2 single point of a molecule in the DFT code, with a search for lower electronic states (4 atoms): 37 s on 8 vCPUs (AMD EPYC 9755).", "RPBE single point of a molecule in the DFT code, with a search for lower electronic states (4 atoms): 18 s on 8 vCPUs (AMD EPYC 9755).", "rev-vdW-DF2 single point, with a search for lower electronic states, 3 runs (69 to 73 atoms): 247 to 458 s each on 16 vCPUs (AMD EPYC 9755, Intel Xeon 6975P-C).", "RPBE single point, with a search for lower electronic states, 3 runs (69 to 73 atoms): 221 to 314 s each on 16 vCPUs (AMD EPYC 9755, Intel Xeon 6975P-C).", "r²SCAN+rVV10 force constants by finite differences in the DFT code, 2 runs (69 to 73 atoms): 3,467 to 3,631 s each on 16 vCPUs (AMD EPYC 9755, Intel Xeon Platinum 8488C).", "r²SCAN+rVV10 force constants by finite differences in the DFT code (4 atoms): 193 s on 8 vCPUs (AMD EPYC 9755)."]}